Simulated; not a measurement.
{"formula": "Ga7AlSb8", "space_group": "F-43m", "property": "point defect", "of": {"defect": "Al vacancy"}, "method": {"name": "r²SCAN+rVV10 supercell at one k-point, searched from several starting structures in PBEsol, corrected for its size, and set against HSE06's band edges, with the energies of the states that are stable or nearly so from a larger supercell of 128 atoms", "program": "VASP 6.6.1, with our DFT code for the band edges and the permittivity, and pydefect 0.10.1 for the correction", "known_error": "This sort of defect wasn't checked systematically, but donors' levels deeper than 0.1 eV were 0.4 eV from measured ones on average, and anion vacancies' 0.6 eV; formation energies were 0.5 eV off for Schottky and Frenkel pairs, nearly all in halides, and a like calculation of neutral oxygen vacancies was 0.8 eV off; those tests had no larger supercell."}, "notes": ["Charges from +1 to −3 were calculated, in a supercell of 64 atoms whose images lie 12.2 Å apart. There, at one mean-value k-point, away from Γ, VASP relaxed 14 defect structures with PBEsol, and then, with r²SCAN+rVV10, the best at each charge that the defect held. A relaxation stops, often at its first step in the second functional, once it is predicted to gain under 4 meV more in the first or 8 meV in the second, and that gain is counted. One that runs out of steps may have up to 50 meV left. The size correction (after Kumagai and Oba) uses a static permittivity of 15.6.", "At a charge of −1 or above, the vacancy's holes can bond the anions around it in many ways. So further starting structures brought those anions together, or moved one towards the empty site. The most promising new structures, if any, were also relaxed in r²SCAN+rVV10, and count where it finds them clearly lower. A still lower one isn't ruled out.", "Only the nearest neighbours are listed, so longer bonds may be left out.", "The remaining notes are on the crystal's structure and ground state.", "Without spin–orbit coupling, a narrow gap in r²SCAN+rVV10 of a compound of Sb, Te, Hg or Tl can be too wide as well as too narrow.", "With spin–orbit coupling a gap in r²SCAN+rVV10 is usually too narrow, so it needn't be nearer the real one than the gap without."], "caution": "Some of these results are doubtful; see the notes after them.", "values": {"host_band_gap_eV": 0.93, "stable_charges": [0, -1, -2, -3], "further_charges_may_be_stable": true, "transition_levels": [{"charges": "0/-1", "above_valence_band_eV": 0.02, "below_conduction_band_eV": 0.91, "kind": "shallow acceptor"}, {"charges": "-1/-2", "above_valence_band_eV": 0.08, "below_conduction_band_eV": 0.85, "kind": "shallow acceptor"}, {"charges": "-2/-3", "above_valence_band_eV": 0.17, "below_conduction_band_eV": 0.76, "kind": "shallow acceptor"}], "formation_energy_with_fermi_level_at_valence_band_top_eV": {"0": 2.78, "-1": 2.79, "-2": 2.87, "-3": 3.04}, "formation_energy_with_fermi_level_in_mid_gap_eV": 1.65, "growth_for_these_energies": {"favours_the_defect": "most", "chemical_potentials_from_elements_at_0_K_eV": {"Al": -0.47}, "in_equilibrium_with": ["elemental Sb", "solid AlSb from the Materials Project"]}, "opposite_growth": {"chemical_potentials_from_elements_at_0_K_eV": {"Al": -0.06}, "in_equilibrium_with": ["elemental Ga", "solid AlSb from the Materials Project", "solid GaSb from the Materials Project"], "adds_to_formation_energy_eV": 0.41}}, "structure": {"cell": {"a": 12.222}, "sites": [["Ga", "4a", 0, 0, 0], ["Ga", "24g", 0.0002, 0.25, 0.25], ["Al", "4b", 0.5, 0.5, 0.5], ["Sb", "16e", 0.3746, 0.3746, 0.3746], ["Sb", "16e", 0.875, 0.875, 0.875]], "relaxed_in": "r²SCAN+rVV10", "starting_structure": "an ordered model of a disordered alloy, made by putting other elements into a structure from the Materials Project or the Crystallography Open Database and relaxing it with the learned potential PET-OMat"}, "ground_state": {"method": "r²SCAN+rVV10", "program": "our DFT code", "energy_above_hull_meV_per_atom": 1, "magnetic_order": "none"}, "notes_on_the_results": {"notes": ["Aligned by the mean electrostatic potential, HSE06's valence-band top lies 0.15 eV below r²SCAN+rVV10's, and its conduction-band bottom 0.22 eV above r²SCAN+rVV10's, whose gap is 0.56 eV with the supercell's settings. These values leave out spin–orbit coupling, which narrows the ground state's gap by 0.21 eV. Unless it is said below, a deep level stays put while those edges move, so its depth changes by that edge's shift.", "With r²SCAN+rVV10, VASP also relaxed the states that are stable or nearly so in a larger supercell, of 128 atoms whose images lie 17.3 Å apart, and corrected them likewise. That changed their energies by −0.03 eV at −1 and +0.01 eV at −3. The results include those changes, while the structures and any other state's energy are the first cell's. Counting from the valence-band top, the first cell alone gave (0/−1) shallow, about 0.019 eV from the valence-band top by a hydrogen-like model; (−1/−2) shallow, about 0.076 eV from the valence-band top by a hydrogen-like model; (−2/−3) shallow, about 0.17 eV from the valence-band top by a hydrogen-like model.", "The level (0/−1) is shallow: no deeper state of its hole was found by a search that began in PBEsol, and a hydrogen-like model with a calculated band mass of 0.34 free-electron masses binds it by roughly 0.019 eV. The level (−1/−2) is shallow: no deeper state of its hole was found by a search that began in PBEsol, and a hydrogen-like model with a calculated band mass of 0.34 free-electron masses binds it by roughly 0.076 eV. The level (−2/−3) is shallow: no deeper state of its hole was found by a search that began in PBEsol, and a hydrogen-like model with a calculated band mass of 0.34 free-electron masses binds it by roughly 0.17 eV.", "At a charge of −3, its 4 nearest Sb (at first 2.65 Å away) move by 0.3 to 0.5 Å inwards.", "At a charge of −1 it or the atoms near it can rearrange, but the best such structure that was found misses being stable by 0.13 eV where it comes nearest: one Sb atom nearby moves 2.2 Å, into the empty site, and then has 3 Sb at 2.88 to 2.90 Å and 1 Ga at 3.31 Å.", "These energies put the crystal 1 meV per atom above its competing phases of other formulas, which is within the functional's error, so it is taken as level with them, which narrows the chemical potentials' range or fixes them.", "With the Fermi level at the valence-band top, Ga on Al's site and a distant vacancy of Ga together cost 0.9 eV less, so there this vacancy may turn into such a pair."]}, "run_times": {"this_property": ["Our DFT code, r²SCAN single point, 2 runs (16 atoms): 11 s (3×3×3 k-mesh) and 19 s (5×5×5 k-mesh) on 4 vCPUs (AMD EPYC).", "Our DFT code, r²SCAN single point with band energies (16 atoms, 4×4×4 k-mesh, bands at 32 k-points): 13 s on 16 vCPUs (AMD EPYC).", "Our DFT code, r²SCAN single point with band energies, 3 runs (16 atoms, 4×4×4 k-mesh): from 15 s (bands at 4 k-points) to 25 s (bands at 11 k-points) on 4 vCPUs (AMD EPYC), summing to 61 s.", "Our DFT code, HSE06 single point with band energies (16 atoms, 4×4×4 k-mesh, bands at 1 k-point): 1.8 min on 16 vCPUs (AMD EPYC).", "Our DFT code, r²SCAN DFPT Γ-point phonons, permittivity and Born charges with their ground state (16 atoms, 5×5×5 k-mesh, further k-points of its own for the field's response): 2.7 min on 16 vCPUs (AMD EPYC).", "pydefect, finite-size charge corrections, 17 runs: 2 to 4 s each on 4 vCPUs, summing to 49 s.", "Its runs, timed or not, include those on the perfect crystal, and any on an element, but not those behind its hull of competing phases."]}}